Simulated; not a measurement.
{"material": "Ni(111) on Sr-ended SrSnO₃(010) (orthorhombic perovskite structure)", "family": "metal films on oxides and halides", "design": {"metal": "Ni(111)", "substrate": "SrSnO3(010):Sr"}, "interface": "Ni(111) on Sr-ended SrSnO₃(010) (orthorhombic perovskite structure)", "metal_structure": "fcc", "model": "A clean film on a clean face, at 0 K. It is strained to a common cell with at least six of its atoms to a layer, and never to a smaller one or a multiple of that, even where the two lattices match, so it usually meets the face at many different sites. The work of adhesion is the work to part them, or twice the metal's surface energy if that is less. The contact angle follows from it by the Young–Dupré equation.", "method": "r²SCAN+rVV10 with PAW at 450 eV, in the DFT code. The learned potential PET-MAD searched for the face's reconstruction and the film's placing, and DFT relaxed the lowest that it found, with the ceramic's lower half held and the film's outer layers rigid. There is no dipole correction. Each material's crystal and surface energy, and an insulator's band edges, were calculated once beforehand, and aren't among this design's timed runs.", "check_against_measurements": {"summary": "The work of adhesion was compared with published wetting, mostly read at second hand (Harding 1970, Ogino 1973, Li 1992, Gladkikh 2015, and others). Nearly all is of liquid drops, whose works were divided by 0.78, the median ratio of the liquids' measured tensions to the calculated surface energies. On 46 pairs, changes were 0.73 J/m² off, against 0.84 for predicting none, but changes of substrate alone were no better than predicting none, and Fe, Co and Ni on silica came out about 1 J/m² too low. So the least change is supported only for a change of metal. A single contact angle, fitted to all pairs, does better, at 0.60. Pairs that reacted in the laboratory were left out, though some are allowed here, such as Ti on MgO. The angle was not scored, and the height and the barrier are unchecked. Three pairs that were found later, on Y₂O₃ and BaTiO₃, were missed by 0.4 to 0.6 J/m², and leave those figures nearly as they are. Only 16 of the listed crystals were compared, so the rest are unchecked, as are films of Sb, Bi and compounds.", "properties": {"work of adhesion": {"bar": "missed, with an error in a change of 0.73 J/m² where at most 0.45 was allowed, and 73% of signs right where 80% were needed", "least_change_taken_as_resolved": "0.8 J/m²"}}, "failed": {"a work of adhesion's change between two substrates": "an error in a change of 0.68 J/m², against a bar of 0.45 and 0.60 for predicting no change"}}, "known_limit": "The work to part is the strained film's, while the metal's surface energy is the unstrained one. The contact angle, the cap on the work of adhesion and any interface energy therefore mix the two, and may be biased where the strain changes the film's area by over 5%, as it does in this cell. The size of that bias wasn't calculated.", "warnings": ["This face's ending names its highest atoms, or an ionic crystal's highest cation, which needn't make up its whole outer plane.", "A barrier below about 1 eV may be no barrier at all, since r²SCAN's Fermi level stops near its own conduction edge, which lies up to 0.8 eV below HSE06's.", "The pair was screened for reactions by a potential with no spin, which can miss this metal's."], "work_of_adhesion_J_per_m2": 1.24, "work_to_part_J_per_m2": 1.24, "work_to_part_before_sides_relax_J_per_m2": 1.97, "work_to_part_by_PET_MAD_J_per_m2": 1.03, "given_back_as_sides_relax_J_per_m2": {"film": 0.66, "ceramic": 0.07}, "contact_angle_degrees": 120, "metal_surface_energy_J_per_m2": 2.47, "ceramic_surface_energy_mean_of_both_faces_J_per_m2": 1.5, "first_layer_above_highest_ceramic_atom_angstrom": 2.41, "first_layer_to_nearest_ceramic_atom": {"Ni–Sr": {"least_angstrom": 2.91, "mean_angstrom": 3.19, "film_atoms": 20, "film_atoms_near_the_least": 13, "near_means_within_angstrom": 0.35}, "Ni–O": {"least_angstrom": 1.93, "mean_angstrom": 2.97, "film_atoms": 20, "film_atoms_near_the_least": 6, "near_means_within_angstrom": 0.35}, "Ni–Sn": {"least_angstrom": 3.92, "mean_angstrom": 4.81, "film_atoms": 20, "film_atoms_near_the_least": 6, "near_means_within_angstrom": 0.35}}, "in_the_top_angstrom_of_a_cell_of_the_bare_face": "2 O and 2 Sr", "area_angstrom2": 97.8, "film_principal_strains": [-0.0119, -0.0493], "angle_as_laid_between_film_shortest_in_plane_bond_and_face_shortest_repeat_degrees": 14.0, "k_mesh": [3, 2, 1], "electron_barrier_with_HSE06_edges_eV": 0.5, "ceramic_HSE06_gap_on_its_mesh_eV": 3.64, "barrier_range_over_the_middle_atoms_eV": 0.48, "barrier_definition": "The bulk's HSE06 conduction edge, lined up on the electrostatic potential at the slab's middle atoms, less the slab's r²SCAN+rVV10 Fermi level. The range is the span of those atoms' line-ups. That span is between single sites of a thin, relaxed slab, and isn't the mean's error. In 173 test designs the innermost atoms alone moved the mean by at most about 0.25 eV.", "bulk_HSE06_and_r2SCAN_edges_seconds_on_16_CPUs": 79, "crystals": ["SrSnO₃ is indexed in Pnma, with a = 5.713 Å, b = 8.066 Å, c = 5.703 Å, as DFT relaxed it. It started from the Crystallography Open Database's entry 9014162, which PET-MAD relaxed first."], "structure_relaxed_by_PET_MAD": {"cell_angstrom": [[5.703, 5.713, 0.0], [-11.406, 5.713, 0.0], [0.0, 0.0, 34.049]], "elements": ["Sr", "Sr", "Sr", "Sr", "Sr", "Sr", "O", "O", "O", "O", "O", "O", "O", "O", "O", "O", "O", "O", "Sn", "Sn", "Sn", "Sn", "Sn", "Sn", "O", "O", "O", "O", "O", "O", "Sr", "Sr", "Sr", "Sr", "Sr", "Sr", "O", "O", "O", "O", "O", "O", "O", "O", "O", "O", "O", "O", "Sn", "Sn", "Sn", "Sn", "Sn", "Sn", "O", "O", "O", "O", "O", "O", "Sr", "Sr", "Sr", "Sr", "Sr", "Sr", "O", "O", "O", "O", "O", "O", "O", "O", "O", "O", "O", "O", "Sn", "Sn", "Sn", "Sn", "Sn", "Sn", "O", "O", "O", "O", "O", "O", "Sr", "Sr", "Sr", "Sr", "Sr", "Sr", "O", "O", "O", "O", "O", "O", "O", "O", "O", "O", "O", "O", "Sn", "Sn", "Sn", "Sn", "Sn", "Sn", "O", "O", "O", "O", "O", "O", "Ni", "Ni", "Ni", "Ni", "Ni", "Ni", "Ni", "Ni", "Ni", "Ni", "Ni", "Ni", "Ni", "Ni", "Ni", "Ni", "Ni", "Ni", "Ni", "Ni", "Ni", "Ni", "Ni", "Ni", "Ni", "Ni", "Ni", "Ni", "Ni", "Ni", "Ni", "Ni", "Ni", "Ni", "Ni", "Ni", "Ni", "Ni", "Ni", "Ni", "Ni", "Ni", "Ni", "Ni", "Ni", "Ni", "Ni", "Ni", "Ni", "Ni", "Ni", "Ni", "Ni", "Ni", "Ni", "Ni", "Ni", "Ni", "Ni", "Ni", "Ni", "Ni", "Ni", "Ni", "Ni", "Ni", "Ni", "Ni", "Ni", "Ni", "Ni", "Ni", "Ni", "Ni", "Ni", "Ni", "Ni", "Ni", "Ni", "Ni"], "positions_angstrom": [[-2.822, 5.643, 19.633], [-8.442, 5.588, 19.793], [2.87, 5.637, 19.791], [-0.025, 8.498, 19.613], [-5.698, 8.404, 19.808], [-0.124, 2.794, 19.802], [-2.714, 3.016, 19.944], [-2.539, 8.51, 19.925], [-8.237, 8.647, 20.004], [5.396, 5.843, 20.003], [-0.338, 5.868, 19.92], [-5.843, 5.658, 19.94], [1.598, 6.98, 18.115], [-4.134, 7.006, 18.06], [-9.797, 6.978, 18.192], [-4.444, 4.13, 17.95], [-4.427, 9.85, 18.223], [1.248, 4.136, 18.208], [-2.866, 2.863, 17.848], [-2.868, 8.577, 17.848], [-8.578, 8.584, 17.924], [-5.692, 5.72, 17.842], [-5.677, 11.435, 17.926], [0.014, 5.724, 17.851], [-1.592, 4.462, 17.642], [-7.309, 4.467, 17.69], [4.099, 4.479, 17.712], [-1.238, 1.626, 17.732], [-1.26, 7.318, 17.561], [-6.959, 7.322, 17.755], [2.898, 5.846, 15.826], [-2.848, 5.861, 15.786], [-8.539, 5.857, 15.814], [-0.02, 2.983, 15.816], [-5.702, 3.008, 15.769], [-5.756, 8.708, 15.836], [-3.169, 2.738, 15.834], [-3.236, 8.559, 15.842], [2.518, 2.792, 15.888], [-5.399, 5.7, 15.829], [-11.067, 5.65, 15.888], [0.388, 5.607, 15.846], [-1.226, 1.604, 14.107], [-1.251, 7.311, 14.125], [-6.946, 7.333, 14.109], [-1.61, 4.459, 14.117], [-7.318, 4.466, 14.108], [4.09, 4.465, 14.126], [-5.716, 5.718, 13.791], [-0.002, -0.009, 13.809], [-0.003, 5.703, 13.803], [-2.839, 2.844, 13.795], [-2.852, 8.57, 13.799], [2.856, 2.854, 13.808], [-4.474, 4.085, 13.588], [-4.483, 9.797, 13.561], [1.227, 4.073, 13.564], [1.617, 6.942, 13.555], [-4.077, 6.939, 13.562], [-9.773, 6.931, 13.593], [-2.883, 5.56, 11.784], [-8.586, 5.56, 11.784], [2.82, 5.56, 11.784], [0.031, 8.416, 11.784], [-5.672, 8.416, 11.784], [0.031, 2.703, 11.784], [-2.467, 2.931, 11.784], [-2.467, 8.644, 11.784], [-8.171, 8.644, 11.784], [5.319, 5.788, 11.784], [-0.384, 5.788, 11.784], [-6.088, 5.788, 11.784], [1.616, 6.95, 10.038], [-4.088, 6.95, 10.038], [-9.791, 6.95, 10.038], [-4.469, 4.093, 10.038], [-4.469, 9.806, 10.038], [1.234, 4.093, 10.038], [-2.848, 2.852, 9.778], [-2.848, 8.566, 9.778], [-8.551, 8.566, 9.778], [-5.708, 5.71, 9.778], [5.698, 5.71, 9.778], [-0.005, 5.71, 9.778], [-1.613, 4.468, 9.465], [-7.317, 4.468, 9.465], [4.09, 4.468, 9.465], [-1.24, 1.611, 9.466], [-1.24, 7.324, 9.466], [-6.943, 7.324, 9.466], [2.893, 5.846, 7.699], [-2.81, 5.846, 7.699], [-8.513, 5.846, 7.699], [-0.042, 2.99, 7.7], [-5.745, 2.99, 7.7], [-5.745, 8.704, 7.7], [-3.213, 2.801, 7.757], [-3.213, 8.514, 7.757], [2.49, 2.801, 7.757], [-5.343, 5.659, 7.757], [-11.046, 5.659, 7.757], [0.36, 5.659, 7.757], [-1.3, 1.556, 5.961], [-1.3, 7.27, 5.961], [-7.003, 7.27, 5.961], [-1.552, 4.413, 5.962], [-7.255, 4.413, 5.962], [4.151, 4.413, 5.962], [-5.652, 5.733, 5.772], [-11.356, 5.733, 5.772], [0.051, 5.733, 5.772], [-2.902, 2.876, 5.772], [-2.902, 8.59, 5.772], [2.801, 2.876, 5.772], [-4.503, 4.08, 5.502], [-4.503, 9.793, 5.502], [1.2, 4.08, 5.502], [1.652, 6.936, 5.5], [-4.052, 6.936, 5.5], [-9.755, 6.936, 5.5], [-5.71, 11.448, 21.844], [-6.281, 9.197, 22.621], [-7.391, 13.161, 22.517], [-7.958, 10.861, 22.641], [-2.827, 14.304, 21.849], [-3.446, 12.052, 22.602], [-9.737, 12.61, 22.565], [-10.242, 10.305, 22.476], [-5.093, 13.724, 22.616], [-11.524, 14.182, 22.503], [-11.956, 11.893, 21.778], [-6.882, 15.469, 22.589], [-13.096, 15.978, 22.6], [-13.804, 13.775, 21.762], [-8.701, 17.026, 22.51], [-9.067, 14.743, 21.736], [-15.399, 15.474, 22.477], [-15.94, 13.122, 22.578], [-10.983, 16.628, 21.726], [-12.543, 18.322, 22.516], [-4.585, 12.576, 24.595], [-5.146, 10.314, 24.464], [-6.299, 14.316, 24.571], [-6.844, 12.008, 24.486], [-7.433, 9.714, 24.603], [-2.3, 13.169, 24.472], [-8.595, 13.79, 24.463], [-9.156, 11.464, 24.571], [-3.989, 14.87, 24.464], [-10.198, 15.518, 23.869], [-10.852, 13.207, 24.587], [-11.443, 10.931, 24.452], [-11.926, 17.126, 24.472], [-12.502, 14.864, 24.595], [-13.06, 12.659, 23.876], [-7.999, 16.067, 24.594], [-14.254, 16.573, 24.569], [-14.779, 14.277, 24.453], [-9.653, 17.726, 24.595], [-17.101, 13.71, 24.57], [-3.572, 13.591, 26.548], [-4.142, 11.306, 26.548], [-5.283, 15.305, 26.548], [-5.853, 13.02, 26.548], [-6.424, 10.735, 26.548], [-6.994, 8.45, 26.548], [-7.564, 14.734, 26.548], [-8.134, 12.449, 26.548], [-8.705, 10.164, 26.548], [-9.275, 16.448, 26.548], [-9.845, 14.163, 26.548], [-10.416, 11.878, 26.548], [-10.986, 18.162, 26.548], [-11.556, 15.877, 26.548], [-12.127, 13.591, 26.548], [-12.697, 11.306, 26.548], [-13.267, 17.591, 26.548], [-13.838, 15.305, 26.548], [-14.408, 13.02, 26.548], [-16.119, 14.734, 26.548], [-5.473, 11.687, 28.549], [-6.043, 9.402, 28.549], [-7.184, 13.401, 28.549], [-7.754, 11.116, 28.549], [-2.621, 14.544, 28.549], [-3.192, 12.258, 28.549], [-9.465, 12.83, 28.549], [-10.036, 10.544, 28.549], [-4.903, 13.972, 28.549], [-11.176, 14.544, 28.549], [-11.746, 12.258, 28.549], [-6.614, 15.686, 28.549], [-12.887, 16.258, 28.549], [-13.457, 13.972, 28.549], [-8.325, 17.4, 28.549], [-8.895, 15.115, 28.549], [-15.168, 15.686, 28.549], [-15.739, 13.401, 28.549], [-10.606, 16.829, 28.549], [-12.317, 18.543, 28.549]]}, "structure_relaxed_by_DFT": {"cell_angstrom": [[5.703, 5.713, 0.0], [-11.406, 5.713, 0.0], [0.0, 0.0, 34.049]], "elements": ["Sr", "Sr", "Sr", "Sr", "Sr", "Sr", "O", "O", "O", "O", "O", "O", "O", "O", "O", "O", "O", "O", "Sn", "Sn", "Sn", "Sn", "Sn", "Sn", "O", "O", "O", "O", "O", "O", "Sr", "Sr", "Sr", "Sr", "Sr", "Sr", "O", "O", "O", "O", "O", "O", "O", "O", "O", "O", "O", "O", "Sn", "Sn", "Sn", "Sn", "Sn", "Sn", "O", "O", "O", "O", "O", "O", "Sr", "Sr", "Sr", "Sr", "Sr", "Sr", "O", "O", "O", "O", "O", "O", "O", "O", "O", "O", "O", "O", "Sn", "Sn", "Sn", "Sn", "Sn", "Sn", "O", "O", "O", "O", "O", "O", "Sr", "Sr", "Sr", "Sr", "Sr", "Sr", "O", "O", "O", "O", "O", "O", "O", "O", "O", "O", "O", "O", "Sn", "Sn", "Sn", "Sn", "Sn", "Sn", "O", "O", "O", "O", "O", "O", "Ni", "Ni", "Ni", "Ni", "Ni", "Ni", "Ni", "Ni", "Ni", "Ni", "Ni", "Ni", "Ni", "Ni", "Ni", "Ni", "Ni", "Ni", "Ni", "Ni", "Ni", "Ni", "Ni", "Ni", "Ni", "Ni", "Ni", "Ni", "Ni", "Ni", "Ni", "Ni", "Ni", "Ni", "Ni", "Ni", "Ni", "Ni", "Ni", "Ni", "Ni", "Ni", "Ni", "Ni", "Ni", "Ni", "Ni", "Ni", "Ni", "Ni", "Ni", "Ni", "Ni", "Ni", "Ni", "Ni", "Ni", "Ni", "Ni", "Ni", "Ni", "Ni", "Ni", "Ni", "Ni", "Ni", "Ni", "Ni", "Ni", "Ni", "Ni", "Ni", "Ni", "Ni", "Ni", "Ni", "Ni", "Ni", "Ni", "Ni"], "positions_angstrom": [[-2.811, 5.644, 19.624], [-8.439, 5.567, 19.764], [2.868, 5.615, 19.764], [-0.0, 8.489, 19.601], [-5.681, 8.404, 19.78], [-0.119, 2.798, 19.768], [-2.702, 3.024, 19.891], [-2.52, 8.52, 19.872], [-8.206, 8.67, 19.914], [5.377, 5.851, 19.912], [-0.326, 5.854, 19.868], [-5.832, 5.635, 19.9], [1.63, 6.955, 18.058], [-4.099, 6.977, 18.01], [-9.756, 6.946, 18.12], [-4.461, 4.101, 17.9], [-4.446, 9.824, 18.152], [1.229, 4.106, 18.128], [-2.855, 2.867, 17.83], [-2.851, 8.575, 17.833], [-8.56, 8.584, 17.892], [-5.684, 5.715, 17.831], [-5.678, 11.44, 17.892], [0.014, 5.727, 17.833], [-1.604, 4.482, 17.581], [-7.316, 4.483, 17.628], [4.093, 4.494, 17.617], [-1.214, 1.651, 17.645], [-1.236, 7.333, 17.507], [-6.926, 7.336, 17.683], [2.897, 5.856, 15.818], [-2.846, 5.863, 15.786], [-8.531, 5.862, 15.818], [-0.011, 2.995, 15.813], [-5.699, 3.014, 15.764], [-5.744, 8.714, 15.836], [-3.175, 2.75, 15.806], [-3.229, 8.553, 15.818], [2.518, 2.788, 15.852], [-5.386, 5.694, 15.805], [-11.05, 5.652, 15.852], [0.392, 5.616, 15.818], [-1.22, 1.615, 14.08], [-1.244, 7.321, 14.094], [-6.936, 7.344, 14.082], [-1.61, 4.469, 14.088], [-7.318, 4.476, 14.08], [4.09, 4.475, 14.096], [-5.712, 5.723, 13.789], [0.002, -0.004, 13.806], [0.0, 5.709, 13.8], [-2.837, 2.85, 13.792], [-2.851, 8.575, 13.798], [2.858, 2.859, 13.806], [-4.466, 4.097, 13.552], [-4.473, 9.808, 13.53], [1.237, 4.086, 13.534], [1.613, 6.955, 13.526], [-4.08, 6.95, 13.534], [-9.777, 6.943, 13.557], [-2.883, 5.56, 11.784], [-8.586, 5.56, 11.784], [2.82, 5.56, 11.784], [0.031, 8.416, 11.784], [-5.672, 8.416, 11.784], [0.031, 2.703, 11.784], [-2.467, 2.931, 11.784], [-2.467, 8.644, 11.784], [-8.171, 8.644, 11.784], [5.319, 5.788, 11.784], [-0.384, 5.788, 11.784], [-6.088, 5.788, 11.784], [1.616, 6.95, 10.038], [-4.088, 6.95, 10.038], [-9.791, 6.95, 10.038], [-4.469, 4.093, 10.038], [-4.469, 9.806, 10.038], [1.234, 4.093, 10.038], [-2.848, 2.852, 9.778], [-2.848, 8.566, 9.778], [-8.551, 8.566, 9.778], [-5.708, 5.71, 9.778], [5.698, 5.71, 9.778], [-0.005, 5.71, 9.778], [-1.613, 4.468, 9.465], [-7.317, 4.468, 9.465], [4.09, 4.468, 9.465], [-1.24, 1.611, 9.466], [-1.24, 7.324, 9.466], [-6.943, 7.324, 9.466], [2.893, 5.846, 7.699], [-2.81, 5.846, 7.699], [-8.513, 5.846, 7.699], [-0.042, 2.99, 7.7], [-5.745, 2.99, 7.7], [-5.745, 8.704, 7.7], [-3.213, 2.801, 7.757], [-3.213, 8.514, 7.757], [2.49, 2.801, 7.757], [-5.343, 5.659, 7.757], [-11.046, 5.659, 7.757], [0.36, 5.659, 7.757], [-1.3, 1.556, 5.961], [-1.3, 7.27, 5.961], [-7.003, 7.27, 5.961], [-1.552, 4.413, 5.962], [-7.255, 4.413, 5.962], [4.151, 4.413, 5.962], [-5.652, 5.733, 5.772], [-11.356, 5.733, 5.772], [0.051, 5.733, 5.772], [-2.902, 2.876, 5.772], [-2.902, 8.59, 5.772], [2.801, 2.876, 5.772], [-4.503, 4.08, 5.502], [-4.503, 9.793, 5.502], [1.2, 4.08, 5.502], [1.652, 6.936, 5.5], [-4.052, 6.936, 5.5], [-9.755, 6.936, 5.5], [-5.677, 11.458, 21.809], [-6.259, 9.21, 22.613], [-7.358, 13.162, 22.498], [-7.926, 10.865, 22.627], [-2.805, 14.317, 21.821], [-3.418, 12.06, 22.592], [-9.704, 12.607, 22.57], [-10.208, 10.304, 22.468], [-5.064, 13.725, 22.6], [-11.474, 14.211, 22.513], [-11.934, 11.918, 21.816], [-6.854, 15.465, 22.594], [-13.077, 15.989, 22.6], [-13.763, 13.774, 21.8], [-8.644, 17.065, 22.54], [-9.055, 14.771, 21.77], [-15.381, 15.488, 22.468], [-15.928, 13.132, 22.584], [-10.929, 16.623, 21.761], [-12.524, 18.34, 22.497], [-4.582, 12.558, 24.587], [-5.148, 10.297, 24.474], [-6.292, 14.287, 24.565], [-6.843, 11.988, 24.486], [-7.429, 9.698, 24.596], [-2.299, 13.15, 24.472], [-8.581, 13.758, 24.456], [-9.15, 11.434, 24.566], [-3.986, 14.846, 24.471], [-10.204, 15.502, 23.989], [-10.836, 13.18, 24.578], [-11.427, 10.898, 24.453], [-11.94, 17.121, 24.468], [-12.51, 14.857, 24.584], [-13.073, 12.622, 24.08], [-7.987, 16.03, 24.591], [-14.26, 16.555, 24.564], [-14.79, 14.272, 24.451], [-9.67, 17.718, 24.594], [-17.109, 13.696, 24.566], [-3.587, 13.554, 26.554], [-4.158, 11.268, 26.554], [-5.298, 15.268, 26.554], [-5.869, 12.982, 26.554], [-6.439, 10.697, 26.554], [-7.009, 8.412, 26.554], [-7.58, 14.696, 26.554], [-8.15, 12.411, 26.554], [-8.72, 10.126, 26.554], [-9.291, 16.41, 26.554], [-9.861, 14.125, 26.554], [-10.431, 11.84, 26.554], [-11.002, 18.124, 26.554], [-11.572, 15.839, 26.554], [-12.142, 13.554, 26.554], [-12.712, 11.268, 26.554], [-13.283, 17.553, 26.554], [-13.853, 15.268, 26.554], [-14.424, 12.982, 26.554], [-16.134, 14.696, 26.554], [-5.488, 11.65, 28.556], [-6.059, 9.364, 28.556], [-7.199, 13.363, 28.556], [-7.77, 11.078, 28.556], [-2.637, 14.506, 28.556], [-3.207, 12.221, 28.556], [-9.481, 12.792, 28.556], [-10.051, 10.507, 28.556], [-4.918, 13.935, 28.556], [-11.192, 14.506, 28.556], [-11.762, 12.221, 28.556], [-6.629, 15.649, 28.556], [-12.903, 16.22, 28.556], [-13.473, 13.935, 28.556], [-8.34, 17.363, 28.556], [-8.91, 15.077, 28.556], [-15.184, 15.649, 28.556], [-15.754, 13.363, 28.556], [-10.621, 16.791, 28.556], [-12.332, 18.505, 28.556]]}, "run_times": ["search of a film's placings with PET-MAD (200 atoms): 373 s on 16 vCPUs (AMD EPYC).", "r²SCAN+rVV10 relaxation of a slab (200 atoms): 1,534 s on 60 vCPUs (Intel Xeon).", "r²SCAN+rVV10 relaxation of a slab, 4 runs (80 to 120 atoms): 102 to 3,478 s each on 16 vCPUs (AMD EPYC, Intel Xeon).", "r²SCAN+rVV10 levels of a slab (200 atoms): 220 s on 60 vCPUs (AMD EPYC)."]}